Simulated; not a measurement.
{"formula": "Na3BiPu2Te6", "space_group": "C2/m", "property": "effective masses", "method": {"name": "r²SCAN+rVV10 without spin–orbit coupling or phonons, as the bare bands' conductivity masses, averaged over each edge's carriers at 300 K", "program": "The DFT code and BoltzTraP2 26.3.1", "known_error": "We have no test on magnets or on bands as narrow as its electrons', whose masses depend strongly on the functional, and whose real carriers often hop as small polarons."}, "notes": ["A carrier's mass is the harmonic mean over directions.", "The distance to the next band is the least at one k-point, among the states within 0.1 eV of the edge.", "The masses are averaged over magnetic domains.", "The moments are held in their order, which a real crystal may have lost at 300 K. Another order, even of nearly the same energy, can halve or double a heavy mass.", "Values are capped at 50 mₑ. A heavier mass is only rough, and the interpolation's noise can make it far too light.", "In reality an actinide's 5f bands are much changed by spin–orbit coupling and by correlation, which are left out, so the figures for any edge that is made of them are only a rough guide.", "The remaining notes are on the crystal's structure and ground state.", "A partly filled 5f shell has several states in r²SCAN, and a calculation can end in one that is up to 0.1 eV per atom above the lowest, with another gap and another ranking of the magnetic orders.", "With moments on an open 5f shell, the gap in r²SCAN+rVV10 was typically one to two thirds of HSE06's in our tests, both without spin–orbit coupling, which may narrow them.", "r²SCAN+rVV10 can choose the wrong magnetic order, or give one to a crystal that really has none."], "caution": "Some of these results are doubtful; see the notes after them.", "structure": {"cell": {"a": 7.786, "b": 13.54, "c": 7.839, "beta": 109.41}, "sites": [["Na", "2a", 0, 0, 0], ["Na", "4g", 0, 0.3361, 0], ["Bi", "2d", 0, 0.5, 0.5], ["Pu", "4h", 0, 0.1669, 0.5], ["Te", "4i", 0.2473, 0, 0.7397], ["Te", "8j", 0.2467, 0.3342, 0.7403]], "relaxed_in": "r²SCAN+rVV10", "starting_structure": "a calculated one from the Alexandria database"}, "values": {"electron_mass_mₑ": 25, "electron_masses_by_direction_mₑ": {"along b": 16, "at 2° from a": 22, "at 2° from the normal to the ab plane": "over 50"}, "electron_density_of_states_mass_mₑ": 16, "effective_density_of_conduction_states_at_300_K_per_cm3": 1.5e+21, "distance_to_the_next_conduction_band_of_its_spin_eV": 0.0, "hole_mass_mₑ": 2.6, "hole_masses_by_direction_mₑ": {"along b": 1.6, "at 9° from the normal to the ab plane": 3.3, "at 9° from a": 4.8}, "hole_density_of_states_mass_mₑ": 2.6, "effective_density_of_valence_states_at_300_K_per_cm3": 1.1e+20, "distance_to_the_next_valence_band_of_its_spin_eV": 0.05}, "ground_state": {"method": "r²SCAN+rVV10", "program": "dft", "energy_above_hull_meV_per_atom": 4, "magnetic_order": "antiferromagnetic"}, "notes_on_the_results": {"notes": ["Electrons: 15.5 mₑ along b, 21.9 at 2° from a and 110 at 2° from the normal to the ab plane, with a harmonic mean of 25.0. Their density-of-states mass, with all bands and valleys, is 15.5 mₑ. At the edge's own wavevector, the next band of its spin lies 0.06 eV higher. Among the states within 0.1 eV of the edge, that vertical distance falls to zero.", "The gap of these bands, 0.71 eV, is well under HSE06's, 1.95, so their edges may be other states than the real ones, or have other shapes.", "The magnetic cell is twice as large as the crystal's primitive cell. That folds the bands, so the next band can be the same one, brought from another wavevector.", "The interpolation failed our checks on a uniform k-mesh of 80 points, so these masses are from one of 224, with any finer points near the band edges.", "The remaining notes are on the crystal's structure and ground state.", "The ground state's moments on plutonium are the spins alone, without the orbital moments that spin–orbit coupling brings. The real moments on plutonium, and their order, may be quite different, or they may vanish.", "In its magnetic order, a distortion strains the crystal by up to 0.3% and shifts atoms by up to 0.01 Å, which is averaged out in the structure that is given.", "The ground state's band edges weren't searched for again with spin–orbit coupling, so its gap with that may be too wide."]}, "run_times": {"this_property": ["r²SCAN+rVV10 single point with band energies, with its SCF unconverged, 13 runs (24 atoms, 64 k-points, spin-polarised): from 8.4 min (bands at 392 k-points) to 13 min (bands at 320 k-points) on 16 vCPUs (Intel Xeon), summing to 2.1 h.", "r²SCAN+rVV10 single point with band energies, 13 runs (24 atoms, 64 k-points, spin-polarised): from 7.3 min (bands at 42 k-points) to 36 min (bands at 320 k-points) on 16 vCPUs (Intel Xeon), summing to 3.6 h.", "BoltzTraP2, band interpolation and Boltzmann transport, 2 runs (24 atoms, 22 bands): 7 s (520 irreducible k-points) and 30 s (1,627 irreducible k-points) on 4 vCPUs.", "Together these used 91 vCPU-hours."]}}